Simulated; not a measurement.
{"formula": "LiBC2O4F2", "space_group": "Cmcm", "property": "relaxed structure and formation energy", "method": {"name": "r²SCAN", "program": "dft", "known_error": "On oxides and halides in our tests, it missed measured formation enthalpies by 0.07 eV per atom and volumes by 1% on average. Its competing phases and elements may have used any of our builds. Put on one zero, their energies agreed within 0.13 meV per atom in nine of ten, but about one magnetic run in fifty ended in another state."}, "notes": ["A learned potential took the relaxation's first steps, and DFT finished it. No distortion of lower symmetry was looked for, except any that an order of spins or orbitals brings, so the crystal may be unstable against one.", "The hull is built from a list of measured and predicted phases of these elements, in the same method. Most of those were relaxed by a learned potential and then loosely by DFT, which in a few left the potential's cell as it was.", "A label such as O1 counts that element's sites, in the structure's order.", "Our list of phases has no other structure of this formula, so none was compared.", "The gap in r²SCAN is typically 20 to 30% too narrow, by our tests."], "structure": {"cell": {"a": 6.287, "b": 11.427, "c": 6.286}, "sites": [["Li", "4c", 0, 0.0303, 0.25], ["B", "4c", 0, 0.5988, 0.25], ["C", "8f", 0, 0.2117, 0.6286], ["O", "8f", 0, 0.1224, 0.5241], ["O", "8f", 0, 0.3191, 0.5613], ["F", "8g", 0.1803, 0.5309, 0.25]], "relaxed_in": "r²SCAN", "before_relaxation": {"source": "a calculated one from the Materials Project", "space_group": "Cmcm", "cell": {"a": 6.526, "b": 11.56, "c": 6.475}, "sites": [["Li", "4c", 0, 0.0333, 0.25], ["B", "4c", 0, 0.6013, 0.25], ["C", "8f", 0, 0.2098, 0.632], ["O", "8f", 0, 0.1201, 0.5304], ["O", "8f", 0, 0.317, 0.5647], ["F", "8g", 0.1769, 0.5344, 0.25]]}}, "values": {"formation_energy_eV_per_atom": -2.018, "energy_above_hull_meV_per_atom": 82, "cohesive_energy_eV_per_atom": 5.63, "band_gap_eV": 4.21, "gap_is_direct": false, "least_direct_gap_eV": 4.34, "density_g_per_cm3": 2.11, "volume_Å3_per_atom": 11.29, "magnetic_order": "none", "dimensions_of_bonding": 3, "is_polar": false, "nearest_neighbours_Å": {"C–O": 1.21, "B–F": 1.37, "Li–F": 2.01}, "neighbours": {"Li": "2 F at 2.01 Å and 4 O (2 at 2.02 and 2 at 2.25 Å) [LiF₂O₄ octahedron, uneven bonds, angles 78 to 117°]", "B": "2 F at 1.37 Å (111° apart) and 2 O at 1.51 Å", "C": "2 O at 1.21 and 1.30 Å (128° apart) and 1 C at 1.53 Å", "O1": "1 C at 1.21 Å and 2 Li at 2.02 and 2.25 Å", "O2": "1 C at 1.30 Å and 1 B at 1.51 Å (C–O–B 109°)", "F": "1 B at 1.37 Å and 1 Li at 2.01 Å"}, "shortest_distances_of_other_pairs_Å": {"Li–Li": 3.22}, "lowest_mixture_of_other_formulas": [{"formula": "CO2", "space_group": "Pa-3", "share_of_atoms": 0.45, "formation_energy_eV_per_atom": -1.365, "structure_is_from": "the Materials Project"}, {"formula": "Li2B3O4F3", "space_group": "P2_12_12_1", "share_of_atoms": 0.3, "formation_energy_eV_per_atom": -2.834, "structure_is_from": "the Materials Project"}, {"formula": "LiBF4", "space_group": "Cmcm", "share_of_atoms": 0.15, "formation_energy_eV_per_atom": -3.177, "structure_is_from": "our own calculations"}, {"formula": "LiF", "space_group": "Fm-3m", "share_of_atoms": 0.05, "formation_energy_eV_per_atom": -3.171, "structure_is_from": "the Materials Project"}, {"formula": "C", "share_of_atoms": 0.05}], "energy_above_that_mixture_meV_per_atom": 82}, "notes_on_the_results": {"notes": ["Through its 4 O and 2 F, Li shares edges with 2 Li, and corners with 2 B. Through its 2 O and 2 F, B shares corners with 2 Li. That count leaves out C.", "The formation energy is relative to bcc Li, α-rhombohedral B, graphite, O₂ molecules and F₂ molecules.", "The LiBF₄ in the mixture lies 5 meV per atom below a measured form, which is in space group P3_121 (COD 1505727).", "The relaxed crystal is itself among the listed phases, one from the Materials Project, and the Materials Project or the COD lists a sample in its space group.", "No moments survive from a start with parallel spins.", "The band gap is indirect, from a point near k = (0, 0, 0.42) to a point near k = (0.51, 0, 0). The least direct gap lies at a point near k = (0.31, 0.04, 0.33). Here k is in the reciprocal axes of the conventional cell."]}, "run_times": {"relaxation_and_ground_state": ["r²SCAN single point, 2 runs (20 atoms): 15 s (36 k-points, spin-polarised) and 22 s (180 k-points) on 4 vCPUs (AMD EPYC).", "r²SCAN relaxation (20 atoms, 36 k-points, 9 steps): 16 s on 4 vCPUs (AMD EPYC).", "r²SCAN single point with band energies (20 atoms, 36 k-points, bands at 65 k-points): 8 s on 16 vCPUs (AMD EPYC).", "r²SCAN single point with band energies, 2 runs (20 atoms, 36 k-points): 13 s (bands at 33 k-points) and 19 s (bands at 22 k-points) on 4 vCPUs (AMD EPYC).", "Together these used 7.8 vCPU-minutes."]}}